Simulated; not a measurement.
{"formula": "HgCdSe2", "space_group": "Cm", "property": "surface energy and band edges", "of": {"face": "(3 0 -1)", "terminations": ["HgCdSe2, with HgCdSe2 at 2.17 Å beneath it as cut", "HgCdSe2, with HgCdSe2 at 2.17 Å beneath it as cut"]}, "method": {"name": "r²SCAN+rVV10 on a slab, with HSE06 for the band edges that are marked so", "program": "dft", "known_error": "In our tests on ten faces, ionisation energies were on average 0.4 eV off in HSE06 and 0.8 in r²SCAN, and up to 1.1 and 1.7 too low (MgO), and seven faces' affinities 0.3 and 0.4 eV off on average, and up to 0.9 and 1.2; the surface energy is untested."}, "notes": ["The slab's two sides end in the same planes, but their atoms may lie differently, so its energy and stress are their means, and any pair of numbers has one for each.", "The slab is bare and stoichiometric. A learned potential (PET-OMat) chose its cut and starting positions, from which r²SCAN+rVV10 relaxed it, with its middle held. A reconstruction may have been missed.", "The remaining notes are on the crystal's structure and ground state.", "With spin–orbit coupling a gap in r²SCAN+rVV10 is usually too narrow, so it needn't be nearer the real one than the gap without."], "caution": "Some of these results are doubtful; see the notes after them.", "structure": {"cell": {"a": 14.368, "b": 4.334, "c": 7.486, "beta": 100.07}, "sites": [["Hg", "2a", 0, 0, 0], ["Hg", "2a", 0.2498, 0, 0.747], ["Cd", "2a", 0.5001, 0, 0.4979], ["Cd", "2a", 0.7504, 0, 0.2469], ["Se", "2a", 0.1885, 0, 0.0624], ["Se", "2a", 0.4379, 0, 0.8098], ["Se", "2a", 0.6865, 0, 0.5573], ["Se", "2a", 0.9371, 0, 0.3139]], "relaxed_in": "r²SCAN+rVV10", "starting_structure": "a calculated one from the Alexandria database", "slab": {"atoms": 64, "thickness_A": 17.3, "surface_cell": {"a": 4.33, "b": 24.45, "gamma": 90.0}}}, "values": {"mean_surface_energy_J_per_m2": 0.38, "ionisation_energy_eV": [5.72, 5.73], "electron_affinity_eV": [5.58, 5.59], "ionisation_energy_hse06_eV": [5.98, 5.99], "electron_affinity_hse06_eV": [5.35, 5.36], "mean_tensile_surface_stress_averaged_over_directions_N_per_m": 0.3, "outer_atoms_move_out_from_slab_middle_A": [{"Cd": -0.56, "Se": 0.22, "Hg": -0.57}, {"Cd": -0.55, "Se": 0.22, "Hg": -0.59}]}, "ground_state": {"method": "r²SCAN+rVV10", "program": "dft", "energy_above_hull_meV_per_atom": 17, "magnetic_order": "none"}, "notes_on_the_results": {"notes": ["The cut breaks 3.8 Cd–Se (2.64 Å) and 3.8 Hg–Se (2.66 to 2.67 Å) bonds per nm², for the two new faces together.", "The values leave out spin–orbit coupling, which takes the crystal's gap from 0.14 to 0.00 eV, and can move both band edges. If it inverts the bands, the real face may have states that cross the gap.", "Another cut of this face gives 0.43 J/m², as the mean of its two sides.", "The remaining notes are on the crystal's structure and ground state.", "In r²SCAN+rVV10, a gap as narrow as this crystal's is often half the real one, or less."]}, "run_times": {"this_property": ["The learned potential PET-OMat, first guess at the structure, which DFT may not use (8 atoms): 9 s on 4 vCPUs (AMD EPYC).", "The learned potential PET-OMat, screening and relaxations of candidate slabs, 5 runs (at most 128 atoms): from 26 s (1 face) to 5.5 min (16 faces) on 16 vCPUs, summing to 8.1 min.", "r²SCAN+rVV10 relaxation in a fixed cell, 8 runs (6 k-points, cell with vacuum): from 43 s (40 atoms, 4 steps) to 2.7 min (64 atoms, 7 steps) on 16 vCPUs (AMD EPYC), summing to 13 min.", "r²SCAN+rVV10 single point, 31 runs: from 11 s (8 atoms, 128 k-points) to 4.8 min (48 atoms, 56 k-points, cell with vacuum) on 16 vCPUs (AMD EPYC), summing to 39 min.", "r²SCAN+rVV10 single point, 3 runs (8 atoms): from 29 s (126 k-points) to 38 s (128 k-points) on 4 vCPUs (AMD EPYC), summing to 98 s.", "r²SCAN+rVV10 single point with band energies, 4 runs (64 atoms, cell with vacuum): from 3.2 min (8 k-points, bands at 17 k-points) to 4.0 min (14 k-points, bands at 15 k-points) on 16 vCPUs (AMD EPYC), summing to 14 min.", "r²SCAN+rVV10 single point with band energies, 2 runs (8 atoms, bands at 1 k-point): 14 s (72 k-points) and 14 s (80 k-points) on 4 vCPUs (AMD EPYC).", "HSE06 single point, 5 runs: from 26 s (8 atoms, 72 k-points) to 6.2 min (40 atoms, 6 k-points, cell with vacuum) on 16 vCPUs (AMD EPYC), summing to 18 min.", "HSE06 single point with band energies (8 atoms, 72 k-points, bands at 5 k-points): 56 s on 16 vCPUs (AMD EPYC).", "Together these used 25 vCPU-hours.", "These runs were for 8 cuts of its faces together."]}}